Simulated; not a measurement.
{"step": "SiN(CH3)2* + H* → HN(CH3)2* + Si*", "face": "NiSi(010)", "about": "Part of a network of reactions for the thermal atomic layer deposition of NiSi on itself. The slab was cut from the crystal at rev-vdW-DF2's lattice (a = 5.156, b = 3.364, c = 5.600 Å), and is 6.7 Å thick, with its lowest 40% of atoms held and Ni and Si outermost. In rev-vdW-DF2 its surface energy is 16% above that of the lowest face that was tried, (111), at chemical potentials midway between those of the film's equilibria with its two neighbouring solids. In rev-vdW-DF2's tests of this slab with Cl, CO and an adatom, a finer k-mesh than the energies' moved an energy of adsorption by up to 0.01 eV (0.9%), a wider cell (where the site was the same) by 0.05 eV (3.9%), and more held layers by 0.03 eV (2.3%), where the percentages are of those energies' mean size. Large adsorbates in the wide cell also shift the top atoms sideways, by up to 0.5 Å, which those tests don't cover. ", "method": "Plane-wave PAW DFT in our DFT code. rev-vdW-DF2 made the structures and vibrations, from starts that learned potentials proposed, and r²SCAN+rVV10, optB88-vdW and RPBE are single points on those structures. optB88-vdW is close kin to rev-vdW-DF2, so their agreement shows little, and RPBE has no dispersion, so it binds large fragments too weakly. A star marks what is adsorbed. Each fragment is alone in its cell on a clean face, where a film that grows is crowded and rough. Energies are electronic, with no zero-point energy unless they say so. The slab is Ni40Si40, with its lowest 32 atoms held, in a cell of 1.16 nm² by 25 Å, with a dipole correction. Its k-mesh is 2×2 shifted for structures and 3×3 shifted for energies, which are extrapolated from a Gaussian smearing of 0.2 eV. Each energy had a search for lower electronic states. rev-vdW-DF2's also tested for a magnet, and the other methods have spin only where it found one. Wavenumbers are with the slab held still, so by the reduced mass the stretch of a bond to one of its atoms is too low, by up to about half where that atom is much the lighter. Reactants and products are each at their lowest found, and apart, from runs that aren't among those timed here. Atoms count as bonded within 1.22 times the sum of their covalent radii plus 0.1 Å, and hollows of different stacking aren't told apart.", "search": "The learned potential PET-MAD began 18 scans and 40 guesses with the bonds half made, and refined the lowest. Another learned potential climbed from 32 copies of the lowest tops. DFT tried 1 of the lowest paths, and a lower one may exist. Moves between sites and conformers are taken to be faster than the step. One calculator jumped between all these structures, which is the likely cause of any warning on its trajectory's energy.", "known_errors": ["Against 15 barriers of small molecules on Ru, Rh, Ir and NiAl, derived from measurements (three are those of functionals that match molecular beams, one of them RPBE), the mean absolute error was 0.41 eV (46% of the mean size) in rev-vdW-DF2, 0.50 (55%) in r²SCAN+rVV10, 0.35 (39%) in optB88-vdW and 0.16 (18%) in RPBE. On average rev-vdW-DF2 put the 7 from the gas 0.56 eV (77%) too low, the 5 splittings on the surface 0.29 eV (31%) too low and the 3 recombinations 0.28 eV (22%) too high. In rev-vdW-DF2, 29 differences between them of over 0.2 eV (0.87 on average) were 58% off, and 86% had the right sign. So rev-vdW-DF2 missed our pass mark (0.2 eV and 25%, with differences under 50% off and 85% right in sign). RPBE met it. Trends between faces are barely tested. No measured case had a halogen, a precursor or a large ligand, or was on Mo or a silicide.", "A random 162 steps were searched again on PET-MAD alone, about three times as hard and from another seed. In rev-vdW-DF2 its top was over 0.1 eV lower (about 14% of a typical barrier) in 24, and that much higher in 11. Only 10 of the lower ones were converged saddles that lead to the products, and those were at most 0.5 eV lower.", "As a test of the program alone, VASP made r²SCAN+rVV10 single points on the same structures for 1099 steps of smaller fragments without spin. Its barriers differed from our DFT code's by a mean 0.004 eV (0.6% of their mean size), and by at most 0.03."], "outcome": "The top is a saddle that was converged on DFT's forces, with a negative curvature along its mode. DFT relaxations from its two sides gave the structures before and after it. Those could stop at 0.05 eV/Å, so either may be a shelf and no true minimum. It's the highest point of a path of several stages, not all of which DFT followed.", "top_above_the_reactants_eV": {"rev-vdW-DF2": 1.65, "r²SCAN+rVV10": 1.92, "optB88-vdW": 1.65, "RPBE": 1.53, "range": "0.39 eV, 23% of their mean size (0.27 eV without RPBE)"}, "reaction_energy_eV": {"rev-vdW-DF2": 0.29, "r²SCAN+rVV10": 0.34, "optB88-vdW": 0.35, "RPBE": 0.1, "range": "0.25 eV, 93% of their mean size (0.06 eV without RPBE)", "signs": "agree"}, "rates": {"about": "By transition-state theory, at kT/h over the highest in free energy of the top and the two sides, with no tunnelling, diffusion or count of equivalent paths. Where two fragments meet, a constant is per site, and is to be multiplied by both coverages. The adsorbate's atoms vibrate harmonically on a rigid slab, with imaginary modes and those under 50 cm⁻¹ raised to that, which understates the entropy of what is loosely bound.", "°C": [200, 300, 400], "forward": {"rev-vdW-DF2_zero_point_change_to_the_top_eV": -0.09, "rev-vdW-DF2_prefactor_over_the_top_at_300_°C_per_s": "2.8e+13", "log10_rate_constant_per_s": {"rev-vdW-DF2": [-3.2, -0.3, 1.8], "r²SCAN+rVV10": [-6.1, -2.7, -0.2], "optB88-vdW": [-3.2, -0.3, 1.8], "RPBE": [-2.0, 0.8, 2.7], "range": [4.1, 3.5, 2.9], "range_without_RPBE": [2.9, 2.4, 2.0]}}, "backward": {"rev-vdW-DF2_zero_point_change_to_the_top_eV": -0.22, "rev-vdW-DF2_prefactor_over_the_top_at_300_°C_per_s": "6.0e+12", "log10_rate_constant_per_s": {"rev-vdW-DF2": [0.6, 2.8, 4.3], "r²SCAN+rVV10": [-1.8, 0.8, 2.7], "optB88-vdW": [1.2, 3.3, 4.8], "RPBE": [-0.1, 2.2, 3.8], "range": [3.0, 2.5, 2.1], "range_without_RPBE": [3.0, 2.5, 2.1]}}}, "in_rev-vdW-DF2": {"apart": {"SiN(CH3)2*": "N to 1 Si; Si to 1 Ni and 2 Si", "H*": "H to 1 Si", "HN(CH3)2*": "N to 1 Si", "Si*": "Si to 2 Ni and 3 Si"}, "along_the_path": {"before": {"eV_against_the_top_on_the_structures_mesh": -1.14, "parting_N5–Si10_Å": 1.71, "forming_N5–H11_Å": 4.61, "bonded": "Si to 2 Ni and 2 Si; H to 2 Ni"}, "top": {"eV_against_the_top_on_the_structures_mesh": 0.0, "parting_N5–Si10_Å": 1.84, "forming_N5–H11_Å": 1.65, "bonded": "Si to 1 Ni and 2 Si; H to 1 Ni"}, "after": {"eV_against_the_top_on_the_structures_mesh": -0.88, "parting_N5–Si10_Å": 2.01, "forming_N5–H11_Å": 1.03, "bonded": "Si to 1 Ni and 2 Si"}}, "at_the_top": {"bonds_to_the_slab_Å": {"Si10–Si(s)": [2.33, 2.5], "Si10–Ni(s)": [2.35], "H11–Ni(s)": [1.63]}, "own_bonds_Å": {"C1–N5": 1.48, "N5–C6": 1.47, "N5–Si10": 1.84}, "bader_charge_e": 0.21, "bader_charges_e": {"C1": 0.3, "N5": -1.26, "C6": 0.3, "Si10": 0.74}, "work_function_eV": {"clean": 5.01, "with_it": 4.26}, "d_band_centre_of_the_bonded_atoms_when_clean_eV": -1.77, "largest_move_of_a_slab_atom_Å": 0.23, "wavenumbers_cm-1": "553i 89 106 115 144 178 195 218 247 364 369 481 672 752 856 893 1018 1067 1120 1122 1208 1381 1408 1418 1426 1435 1445 2914 2916 2979 2985 2994 3005", "structure_Å": "C1 0.00 0.00 3.15; H2 0.43 0.40 4.08; H3 -0.49 0.82 2.60; H4 -0.76 -0.76 3.40; N5 1.05 -0.62 2.31; C6 1.64 -1.78 3.00; H7 0.85 -2.51 3.23; H8 2.13 -1.47 3.94; H9 2.39 -2.26 2.36; Si10 2.12 0.55 1.40; H11 0.07 -1.31 1.18; Si(s) 2.74 -1.32 -0.15; Si(s) 0.50 1.46 0.00; Ni(s) 4.08 0.48 0.10; Ni(s) -0.86 -2.05 0.06"}}, "run_times": ["a search for a fragment's poses with the learned potential PET-MAD (90 atoms): 594 s on 16 vCPUs (AMD EPYC).", "a search for a step's saddles with the learned potential PET-MAD (91 atoms): 2,154 s on 16 vCPUs (AMD EPYC).", "rev-vdW-DF2 search for a saddle and its ends in our DFT code, with the learned potential PET-MAD choosing the steps (91 atoms): 1,046 s on 16 vCPUs (Intel Xeon).", "rev-vdW-DF2 relaxation of a slab in our DFT code (80 atoms): 40 s on 16 vCPUs (Intel Xeon).", "rev-vdW-DF2 single point on a slab in our DFT code, with a search for lower electronic states, 3 runs (80 to 91 atoms): 38 to 545 s each on 16 vCPUs (Intel Xeon).", "r²SCAN+rVV10 single point on a slab in our DFT code, with a search for lower electronic states, 2 runs (80 to 91 atoms): 298 to 477 s each on 16 vCPUs (Intel Xeon).", "optB88-vdW single point on a slab in our DFT code, with a search for lower electronic states, 2 runs (80 to 91 atoms): 35 to 50 s each on 16 vCPUs (AMD EPYC).", "RPBE single point on a slab in our DFT code, with a search for lower electronic states, 2 runs (80 to 91 atoms): 28 to 140 s each on 16 vCPUs (AMD EPYC, Intel Xeon).", "searches for saddles and their ends with a learned potential, and not DFT (91 atoms): 20 s on one shared H100.", "rev-vdW-DF2 force constants of an adsorbate by finite differences in our DFT code, 2 runs (91 atoms): 601 to 937 s each on 16 vCPUs (AMD EPYC, Intel Xeon)."]}